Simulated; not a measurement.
{"formula": "KB4O6F", "space_group": "Cc", "property": "spin–orbit splittings at the band edges", "method": {"name": "r²SCAN with spin–orbit coupling", "program": "dft", "known_error": "In our tests on 11 semiconductors with no atom heavier than tellurium, r²SCAN's split-off energies were typically 5% under the measured ones (in Carrier and Wei, arXiv:cond-mat/0403409), while its gaps are usually too narrow, and its spin splittings have had only one test against measurement (Sakano et al., arXiv:1205.3005)."}, "notes": ["The bands, and so the gap, were made self-consistent with spin–orbit coupling, with no atom moved.", "Coordinates of k are in the reciprocal axes of the conventional cell.", "The remaining notes are on the crystal's structure and ground state.", "The gap in r²SCAN is typically 20 to 30% too narrow, by our tests."], "caution": "The crystal's structure or ground state is in some doubt; see the notes after the results.", "structure": {"cell": {"a": 6.767, "b": 11.438, "c": 7.406, "beta": 95.07}, "sites": [["K", "4a", 0, 0.1082, 0], ["B", "4a", -0.0398, 0.335, 0.5094], ["B", "4a", 0.1807, 0.1699, 0.5006], ["B", "4a", 0.333, 0.3559, 0.9387], ["B", "4a", 0.4891, 0.0552, 0.4609], ["O", "4a", 0.1882, 0.4406, 0.9303], ["O", "4a", -0.0925, 0.4507, 0.5103], ["O", "4a", 0.148, 0.2968, 0.5093], ["O", "4a", 0.3751, 0.1516, 0.4391], ["O", "4a", 0.3047, 0.2458, 1.0073], ["O", "4a", 0.5154, 0.3857, 0.8874], ["F", "4a", 0.6733, 0.3779, 0.1783]], "relaxed_in": "r²SCAN", "starting_structure": "a calculated one from the Open Quantum Materials Database"}, "values": {"r²SCAN_gap_without_the_coupling_eV": 6.76, "r²SCAN_gap_with_the_coupling_eV": 6.76, "valence_top_at": "near k = (0.03, 0.01, 0.35)", "conduction_bottom_at": "Γ", "valence_spin_splitting_meV": 2, "conduction_spin_splitting_meV": 0, "conduction_spin_splitting_coefficient_α_eV_Å": "under 0.05"}, "ground_state": {"method": "r²SCAN", "program": "dft", "energy_above_hull_meV_per_atom": 16, "magnetic_order": "none"}, "notes_on_the_results": {"notes": ["Without the coupling, neither edge is a threefold level that lies clear of the other bands, so no split-off energy is given.", "Spins at the valence edge: the band's two branches lie 2.3 meV apart. The edge lies 0.131 Å⁻¹ from the zone-boundary point k = (0, 0, 0.5), where time reversal makes them meet, and 2.5 meV higher than the band there. That is more than the splitting, so the edge has been moved by something else, and no linear coefficient describes it.", "Spins at the conduction edge: the band's two branches lie within 1 meV of each other. Near Γ they have no splitting that is linear in k, or one with a coefficient under 0.05 eV Å.", "The remaining notes are on the crystal's structure and ground state.", "The crystal's relaxation moved far from the starting structure."]}, "run_times": {"this_property": ["r²SCAN+SOC single point with band energies (24 atoms, 32 k-points, with a search for the band edges over many further k-points): 2.3 min on 16 vCPUs (Intel Xeon)."]}}